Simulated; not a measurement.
{"material": "amorphous SiO₂/largely crystalline HfO₂ with an oxide layer of 50% B and 50% Sc", "family": "dipole layers between amorphous silica and largely crystalline hafnia", "design": {"dopant": "B", "codopant": "Sc", "share": 50}, "added_cations_1e14_per_cm2": {"B": 3.63, "Sc": 3.63}, "method": "Learned potentials made this structure. NEP89 quenched the two films, and PET-MAD relaxed them, and then, with every mass set to 25 u, melted the middle of the stack at 5000 K, held it at 3200 K for 4.5 ps, cooled it to 1400 K in 9 ps and then to 100 K, and relaxed it. r²SCAN at 500 eV (PAW, Γ point, dipole correction) then relaxed it for up to 12 steps, towards 0.12 eV/Å. Atoms tagged 0 stayed where the potentials put them, and those tagged 2 moved as one body. The undoped stacks' and crystalline oxides' values were calculated beforehand in the DFT code, with the same PAW files. A threshold shift is the vacuum step of a blank, which is the same stack with a layer of HfO₂, less this stack's.", "check_against_measurements": "This method missed its check: for six elements, differences between mean shifts were 0.32 V off, where 0.25 was allowed and predicting no change gives 0.44. That supports a large change's direction, and not its size. The other quantities are unchecked. No measured shift was compared for B. Measured with Sc alone, in other stacks: −0.05 V for a whole film of its oxide, with fixed charge taken out (Adachi et al., ECS Transactions 11(4), 157, 2007).", "limits": "There is no silicon channel, gate metal or fixed charge, and the layer was put at the interface by hand. The potentials have no explicit long-range electrostatics. PET-MAD's energies favour large dipoles more than r²SCAN's do, so it probably exaggerates differences between layers. The slab's free faces can set its gap. The melt's height is fixed by an assumed volume for each oxide, which the added thickness mostly repeats.", "note": "This is one small glass. Its step scatters from glass to glass by 0.6 to 1.2 V, depending on the layer, so only the mean of many is a prediction. A state's shares are as the DFT code divides it among the atoms, and another division would give other shares.", "zero_of_the_shifts": "The blank only adds HfO₂ to HfO₂, which should shift nothing, yet its vacuum step lies 0.26 ± 0.05 V from that of the stack with no layer, for an unknown cause. So the zero of these shifts is unsure by about that much, and those from the blank were mostly more negative than the measured ones. This layer's mean shift is negative from the blank and positive from the stack with no layer, so the calculation doesn't show which way it moves a threshold.", "threshold_shift_of_all_cells_V": {"mean": -0.208, "standard_error": 0.075, "cells": 126, "mean_from_the_stack_with_no_layer": 0.061}, "r2SCAN": {"vacuum_step_hafnia_less_silica_eV": -0.866, "slab_gap_eV": 4.129, "highest_filled_state_shares": {"O": 0.96, "Si": 0.0, "Hf": 0.04, "B": 0.0, "Sc": 0.0}, "lowest_empty_state_shares": {"O": 0.39, "Si": 0.0, "Hf": 0.58, "B": 0.0, "Sc": 0.03}, "threshold_shift_V": -0.305, "largest_force_left_eV_per_angstrom": 0.114, "dopants": {"B": {"effective_coordination_number": 2.96, "oxygen_bond_angstrom": 1.372, "share_of_its_oxygens_on_Si": 0.58, "share_of_its_oxygens_on_Hf": 0.5}, "Sc": {"effective_coordination_number": 4.98, "oxygen_bond_angstrom": 2.06, "share_of_its_oxygens_on_Si": 0.12, "share_of_its_oxygens_on_Hf": 0.88}}, "Si_O_Si_bridges": 43, "oxygens_on_one_Si": 10, "O_O_bonds": 0}, "structure_from_the_learned_potentials": {"cell_angstrom": [10.5, 10.5, 29.0], "elements": "O O O O O Si Si O O O O O O O Si O O Si O O O Si Si Si Si O O Si O O O Si O Si O O O O O O O Si O O O Si O Si O O Si Si O O Si O Si O O Si Si O O O Si O Si O O Si O Si Hf Hf Hf Hf Hf O O O O Hf O O Hf O Hf Hf Hf O O O O Hf O Hf O O O O O O O O O O O O O O O Hf Hf O Hf O Hf O O O Hf O Hf O O O O Hf O Hf O Hf Hf Hf O O O O O O O O O Hf B O Sc O Sc O O O Sc B O O O O Sc O B O B O", "tags": "11101111001111100001111010001011000001101101100001000001001011000110000121212121212221212211122211122221221121121221221211112211111121221221221111111111111111111111", "positions_angstrom": [[2.003, 9.4, 15.116], [2.592, 10.232, 10.572], [4.538, 5.05, 10.305], [6.349, 4.383, 5.915], [6.602, 8.99, 9.414], [2.726, 6.746, 12.004], [2.228, 3.702, 11.561], [2.249, 7.584, 10.655], [3.03, 7.819, 6.268], [0.044, 4.913, 8.646], [10.121, 0.136, 10.276], [9.512, 7.389, 12.437], [7.576, 0.607, 10.434], [6.783, 3.884, 10.062], [1.224, 8.138, 14.504], [4.617, 9.996, 6.436], [5.6, 1.878, 5.922], [1.66, 4.864, 8.702], [2.139, 3.711, 7.67], [10.448, 5.6, 11.045], [8.02, 6.203, 10.601], [7.355, 4.85, 11.254], [2.469, 8.886, 9.639], [7.954, 4.515, 6.18], [5.618, 4.591, 9.123], [3.749, 8.804, 8.617], [10.024, 2.492, 7.601], [2.183, 3.877, 6.049], [0.708, 3.345, 12.111], [4.959, 3.397, 7.995], [10.276, 8.783, 14.092], [9.955, 4.066, 11.382], [3.728, 3.622, 5.619], [8.817, 10.15, 6.316], [9.662, 0.844, 5.584], [1.021, 2.878, 5.454], [1.15, 9.013, 8.614], [2.581, 5.113, 12.331], [6.221, 6.094, 8.808], [2.187, 6.271, 8.107], [2.093, 4.234, 10.069], [3.579, 0.714, 11.474], [5.723, 0.973, 8.394], [9.667, 8.126, 9.875], [2.042, 7.494, 13.266], [6.803, 7.678, 8.467], [1.872, 5.429, 5.64], [10.202, 9.527, 9.098], [5.679, 7.827, 7.298], [3.648, 0.318, 13.019], [5.149, 3.364, 6.367], [10.038, 2.383, 5.973], [9.385, 9.998, 7.817], [8.171, 4.303, 7.795], [5.798, 0.552, 6.812], [8.532, 4.217, 12.213], [9.48, 3.697, 8.543], [8.848, 3.365, 5.434], [9.153, 1.628, 12.322], [4.233, 8.568, 7.102], [9.453, 6.9, 10.901], [9.437, 3.229, 10.077], [7.244, 10.468, 6.432], [8.555, 5.945, 5.663], [9.135, 7.288, 6.382], [5.035, 0.43, 10.792], [6.208, 0.103, 9.734], [8.223, 7.359, 7.741], [0.26, 7.228, 6.56], [1.817, 6.752, 6.596], [8.934, 8.699, 5.581], [8.901, 0.394, 11.346], [0.958, 1.362, 23.13], [7.019, 7.457, 16.359], [3.553, 3.112, 22.045], [7.678, 4.702, 19.308], [8.801, 6.612, 22.022], [0.965, 1.679, 18.039], [2.436, 4.86, 21.75], [8.572, 6.611, 15.646], [7.682, 4.862, 21.738], [9.895, 5.3, 16.231], [4.924, 3.116, 23.519], [7.366, 10.106, 23.555], [6.218, 1.36, 23.142], [2.514, 1.637, 15.946], [3.554, 6.613, 22.043], [2.699, 2.881, 17.628], [8.799, 10.111, 22.021], [2.11, 3.109, 23.566], [9.708, 3.892, 14.957], [1.402, 4.98, 16.901], [5.616, 3.702, 15.636], [6.218, 4.861, 23.139], [10.168, 3.111, 23.497], [0.962, 4.859, 23.132], [2.572, 2.799, 19.646], [7.606, 0.915, 17.597], [4.348, 6.828, 11.94], [4.963, 1.368, 21.56], [4.964, 8.362, 21.558], [7.367, 6.612, 23.553], [2.109, 6.612, 23.559], [8.623, 10.217, 19.944], [7.682, 8.361, 21.734], [10.21, 1.365, 21.54], [6.15, 6.115, 19.239], [8.57, 2.973, 19.994], [10.211, 8.366, 21.542], [6.089, 5.306, 12.137], [7.443, 1.621, 15.107], [6.22, 8.359, 23.137], [6.126, 2.064, 16.665], [7.366, 3.113, 23.555], [0.962, 8.363, 23.13], [5.063, 8.251, 18.201], [3.551, 10.115, 22.042], [4.922, 10.115, 23.514], [7.167, 9.0, 15.288], [2.108, 10.112, 23.563], [2.183, 8.284, 19.061], [8.44, 6.89, 19.928], [1.383, 1.111, 19.9], [3.341, 6.826, 19.895], [10.169, 6.613, 23.496], [4.922, 6.613, 23.518], [0.543, 7.296, 18.673], [4.448, 10.274, 18.189], [8.834, 4.879, 17.799], [6.546, 8.107, 19.687], [5.518, 6.021, 16.341], [9.078, 2.208, 14.215], [8.8, 3.112, 22.022], [7.368, 1.31, 19.512], [2.435, 1.364, 21.747], [10.211, 4.86, 21.544], [4.391, 1.835, 17.962], [2.438, 8.365, 21.749], [4.961, 4.866, 21.559], [3.184, 10.278, 19.928], [10.166, 10.117, 23.496], [7.682, 1.361, 21.744], [6.017, 10.227, 19.561], [9.612, 8.586, 18.994], [9.503, 8.628, 12.967], [5.115, 0.271, 16.221], [3.532, 0.238, 14.934], [0.746, 9.739, 19.57], [8.403, 10.313, 16.089], [6.592, 3.131, 18.472], [7.704, 8.374, 18.02], [3.108, 2.332, 11.504], [4.36, 6.247, 18.293], [1.812, 6.273, 16.649], [8.792, 9.623, 12.374], [0.991, 6.877, 15.612], [9.924, 9.531, 17.198], [10.018, 0.878, 15.268], [0.991, 0.209, 16.584], [4.02, 4.473, 17.22], [4.977, 5.722, 11.446], [2.751, 6.998, 17.261], [5.066, 4.718, 16.316], [2.631, 9.67, 17.576]]}, "structure_after_r2SCAN": {"cell_angstrom": [10.5, 10.5, 29.0], "elements": "O O O O O Si Si O O O O O O O Si O O Si O O O Si Si Si Si O O Si O O O Si O Si O O O O O O O Si O O O Si O Si O O Si Si O O Si O Si O O Si Si O O O Si O Si O O Si O Si Hf Hf Hf Hf Hf O O O O Hf O O Hf O Hf Hf Hf O O O O Hf O Hf O O O O O O O O O O O O O O O Hf Hf O Hf O Hf O O O Hf O Hf O O O O Hf O Hf O Hf Hf Hf O O O O O O O O O Hf B O Sc O Sc O O O Sc B O O O O Sc O B O B O", "tags": "11101111001111100001111010001011000001101101100001000001001011000110000121212121212221212211122211122221221121121221221211112211111121221221221111111111111111111111", "positions_angstrom": [[1.961, 9.621, 14.969], [2.597, 10.238, 10.578], [4.525, 5.083, 10.307], [6.349, 4.383, 5.915], [6.607, 8.992, 9.416], [2.7, 6.788, 11.992], [2.214, 3.722, 11.57], [2.245, 7.584, 10.619], [3.03, 7.819, 6.268], [0.044, 4.913, 8.646], [10.119, 0.152, 10.25], [9.424, 7.429, 12.44], [7.573, 0.669, 10.368], [6.755, 3.89, 10.083], [1.204, 8.338, 14.404], [4.617, 9.996, 6.436], [5.6, 1.878, 5.922], [1.66, 4.864, 8.702], [2.139, 3.711, 7.67], [10.417, 5.624, 11.058], [7.998, 6.2, 10.6], [7.33, 4.859, 11.267], [2.469, 8.9, 9.634], [7.954, 4.515, 6.18], [5.604, 4.599, 9.13], [3.749, 8.804, 8.617], [10.024, 2.492, 7.601], [2.183, 3.877, 6.049], [0.687, 3.37, 12.113], [4.959, 3.397, 7.995], [10.254, 8.944, 13.968], [9.941, 4.088, 11.369], [3.728, 3.622, 5.619], [8.817, 10.15, 6.316], [9.662, 0.844, 5.584], [1.021, 2.878, 5.454], [1.15, 9.013, 8.614], [2.537, 5.155, 12.318], [6.218, 6.086, 8.788], [2.187, 6.271, 8.107], [2.078, 4.23, 10.069], [3.582, 0.731, 11.474], [5.723, 0.973, 8.394], [9.664, 8.127, 9.873], [2.016, 7.6, 13.207], [6.803, 7.678, 8.467], [1.872, 5.429, 5.64], [10.202, 9.527, 9.098], [5.679, 7.827, 7.298], [3.698, 0.341, 13.009], [5.149, 3.364, 6.367], [10.038, 2.383, 5.973], [9.385, 9.998, 7.817], [8.171, 4.303, 7.795], [5.798, 0.552, 6.812], [8.515, 4.216, 12.224], [9.48, 3.697, 8.543], [8.848, 3.365, 5.434], [9.166, 1.671, 12.249], [4.233, 8.568, 7.102], [9.419, 6.921, 10.913], [9.418, 3.246, 10.076], [7.244, 10.468, 6.432], [8.555, 5.945, 5.663], [9.135, 7.288, 6.382], [5.032, 0.444, 10.779], [6.205, 0.112, 9.728], [8.223, 7.359, 7.741], [0.26, 7.228, 6.56], [1.817, 6.752, 6.596], [8.934, 8.699, 5.581], [8.884, 0.44, 11.294], [1.043, 1.666, 22.942], [7.132, 7.697, 16.141], [3.638, 3.416, 21.857], [7.753, 5.009, 19.153], [8.886, 6.916, 21.834], [1.03, 1.964, 17.858], [2.521, 5.165, 21.561], [8.682, 6.837, 15.456], [7.766, 5.167, 21.549], [9.991, 5.54, 16.089], [5.008, 3.42, 23.33], [7.451, 10.41, 23.367], [6.303, 1.664, 22.953], [2.587, 1.903, 15.777], [3.639, 6.918, 21.854], [2.745, 3.197, 17.433], [8.884, 10.416, 21.833], [2.195, 3.414, 23.378], [9.816, 4.127, 14.835], [1.522, 5.21, 16.779], [5.725, 4.028, 15.465], [6.303, 5.166, 22.95], [10.253, 3.416, 23.309], [1.047, 5.163, 22.944], [2.636, 3.095, 19.449], [7.678, 1.223, 17.419], [4.324, 6.847, 11.958], [5.048, 1.672, 21.372], [5.048, 8.666, 21.37], [7.452, 6.916, 23.365], [2.194, 6.916, 23.37], [8.699, 10.482, 19.746], [7.767, 8.665, 21.546], [10.295, 1.669, 21.352], [6.238, 6.43, 19.085], [8.651, 3.274, 19.813], [10.296, 8.67, 21.354], [6.072, 5.334, 12.147], [7.476, 1.902, 14.936], [6.304, 8.663, 22.949], [6.186, 2.384, 16.512], [7.451, 3.417, 23.367], [1.047, 8.667, 22.941], [5.067, 8.56, 18.13], [3.636, 10.419, 21.853], [5.007, 10.419, 23.325], [7.254, 9.231, 15.061], [2.192, 10.416, 23.374], [2.294, 8.586, 18.83], [8.543, 7.204, 19.736], [1.468, 1.402, 19.711], [3.382, 7.102, 19.719], [10.254, 6.917, 23.308], [5.007, 6.918, 23.33], [0.653, 7.584, 18.457], [4.542, 10.605, 18.046], [8.92, 5.168, 17.656], [6.637, 8.442, 19.508], [5.582, 6.341, 16.176], [9.101, 2.474, 14.061], [8.884, 3.417, 21.834], [7.479, 1.606, 19.331], [2.52, 1.668, 21.559], [10.295, 5.164, 21.356], [4.46, 2.159, 17.773], [2.522, 8.67, 21.56], [5.046, 5.171, 21.371], [3.248, 10.59, 19.736], [10.251, 10.422, 23.307], [7.767, 1.665, 21.555], [6.111, 10.552, 19.403], [9.702, 8.852, 18.786], [9.43, 8.702, 12.904], [5.232, 0.538, 16.1], [3.579, 0.384, 14.932], [0.834, 10.025, 19.329], [8.426, 10.582, 15.905], [6.671, 3.45, 18.3], [7.755, 8.649, 17.801], [3.094, 2.35, 11.513], [4.455, 6.522, 18.157], [1.884, 6.524, 16.546], [8.696, 9.65, 12.27], [1.009, 7.114, 15.548], [9.969, 9.792, 16.988], [10.049, 1.153, 15.111], [1.007, 0.498, 16.413], [4.115, 4.767, 17.049], [4.958, 5.746, 11.455], [2.844, 7.274, 17.089], [5.152, 5.03, 16.149], [2.761, 9.998, 17.329]]}, "run_times": ["melt and quench of 2 cells with the learned potential PET-MAD, 64 runs (164 atoms): 2,344 to 6,112 s each on 4 vCPUs (AMD EPYC, Intel Xeon).", "r²SCAN relaxation, 128 runs (164 atoms): 100 to 1,274 s each on 16 vCPUs (AMD EPYC, Intel Xeon).", "HSE06 single point, 4 runs (164 atoms): 484 to 896 s each on 16 vCPUs (AMD EPYC, Intel Xeon)."]}